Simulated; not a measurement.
{"formula": "Ta2Nb3B6", "space_group": "Cmmm", "property": "electric field gradients and quadrupole couplings", "method": {"name": "r²SCAN", "program": "dft", "known_error": "In our tests on 74 crystals, 83 quadrupole couplings of various elements lay typically 10% from the measured ones, and within 25% four times in five, though small ones can be far off."}, "notes": ["The gradients are for atoms at rest. Vzz is the tensor's principal value of largest size. A coupling is the size of eQVzz/h, for the isotope's tabulated quadrupole moment Q (Stone, IAEA, INDC(NDS)-0833, 2021). A site's number counts its element's sites in the structure's order.", "Spin–orbit coupling is left out, which can move the gradients at and beside Ta. In our tests it moved some heavy elements' by next to nothing, and Bi's in Bi₂Se₃ by over half."], "caution": "Some of these results are doubtful; see the notes after them.", "structure": {"cell": {"a": 3.15, "b": 22.741, "c": 3.297}, "sites": [["Ta", "4i", 0, 0.3055, 0], ["Nb", "2c", 0.5, 0, 0.5], ["Nb", "4j", 0, 0.1145, 0.5], ["B", "4i", 0, 0.0397, 0], ["B", "4i", 0, 0.4179, 0], ["B", "4j", 0, 0.2268, 0.5]], "relaxed_in": "r²SCAN", "starting_structure": "a calculated one from the Open Quantum Materials Database"}, "values": {"sites": {"Ta": {"Vzz_1e21_V_per_m2": 5.76, "asymmetry": 0.1, "isotope": "181Ta", "quadrupole_coupling_size_MHz": 442, "highest_NQR_line_MHz": 94.5}, "Nb1": {"Vzz_1e21_V_per_m2": 4.99, "asymmetry": 0.96, "isotope": "93Nb", "quadrupole_coupling_size_MHz": 38.6, "highest_NQR_line_MHz": 5.92}, "Nb2": {"Vzz_1e21_V_per_m2": 1.97, "asymmetry": 0.87, "isotope": "93Nb", "quadrupole_coupling_size_MHz": 15.3, "highest_NQR_line_MHz": 2.38}, "B1": {"Vzz_1e21_V_per_m2": 0.3, "asymmetry": 0.09, "Vzz_axis": "along a", "isotope": "11B", "quadrupole_coupling_size_MHz": 0.293, "highest_NQR_line_MHz": 0.147}, "B2": {"Vzz_1e21_V_per_m2": -0.24, "asymmetry": 0.29, "Vzz_axis": "along c", "isotope": "11B", "quadrupole_coupling_size_MHz": 0.237, "highest_NQR_line_MHz": 0.12}, "B3": {"Vzz_1e21_V_per_m2": -0.33, "asymmetry": 0.78, "Vzz_axis": "along c", "isotope": "11B", "quadrupole_coupling_size_MHz": 0.328, "highest_NQR_line_MHz": 0.18}}}, "ground_state": {"method": "r²SCAN", "program": "dft", "energy_above_hull_meV_per_atom": 1, "magnetic_order": "none"}, "notes_on_the_results": {"notes": ["By Löwdin's projections, B1's p orbital along the axis of Vzz holds 0.82 electrons, and the two across it 0.88 each on average; B2's p orbital along the axis of Vzz holds 0.91 electrons, and the two across it 0.85 each on average; B3's p orbital along the axis of Vzz holds 0.94 electrons, and the two across it 0.86 each on average. These counts move charge from anions to cations, so they compare only between sites with like neighbours, and to about 0.03 electron. In our tests an imbalance of under 0.2 electron followed the gradient poorly.", "At Ta, Nb1 and Nb2, a coarser mesh of k-points may change the gradient by up to a quarter, or by 0.04 × 10²¹ V/m² where it is small.", "Where the asymmetry is near 1, Vzz's sign and axis say little."]}, "run_times": {"this_property": ["r²SCAN single point with electric field gradients, 2 runs (11 atoms): 9 s (880 k-points) and 15 s (1,600 k-points) on 16 vCPUs (AMD EPYC).", "r²SCAN single point (11 atoms, 880 k-points): 10 s on 16 vCPUs (AMD EPYC).", "Together these used 9.1 vCPU-minutes."]}}